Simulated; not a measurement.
{"series": "B in place of the X (X is the site's own atom), at the dangling bond that H166 leaves in a stack of Si₃N₄ on the polar faces of Al₀.₂₅Ga₀.₇₅N, and in stacks of the same bonding, by the channel's share of Al", "what_changes": "the channel's share of Al", "about": "These values are gathered from the members' own records, and the series may have further members that aren't given here. A pair of members is compared in the methods that have both. The methods disagree on it if two put it in opposite orders, each by more than any stated margin, and it's otherwise too close to tell if one is within that margin. Signs are counted likewise. A percentage is null where the mean size is within the margin. Agreement between methods doesn't show that they're right.", "quantities": [{"quantity": "the energy that passivation takes up, in eV, with atoms exchanged with their elements and the Fermi level at mid-gap in the material that each member names", "methods_and_checks": [{"for": ["0%: a dangling bond on Si, backed by three N, with GaN"], "about": "Plane-wave PAW DFT, with waves that fade out about a cutoff of 510 eV and end at 561, the one k-point (¼, ¼, ¼) and 0.01 eV of Gaussian smearing. The meta-GGA r²SCAN and the screened hybrid HSE06 each relaxed all the atoms, at a fixed lattice. The learned potential PET-MAD proposed the forms. Each defect is in its lowest held charge, and a group such as OH is whole unless a note says otherwise. A layer's band edges are calculated apart, in the same functional on a k-mesh, and lined up by the potential at its inner atoms. They are the bulk material's, and lack a thin layer's confinement, though a monolayer's are those of the lone sheet. A crystal's have r²SCAN's shift from spin–orbit coupling, which nothing else has, and a glass's lie in the tails of its bands. Against 10 measured activation energies of H₂'s reaction with dangling bonds and of the H's loss, with zero-point terms, HSE06 was 0.35 eV off on average (16% of their size). That missed our marks, but beat predicting no change between like cases. The others' mean misses were: HISS 0.36 eV (17%), r²SCAN 0.39 eV (18%). At the Si and Ge of a channel, its barriers counted from H₂ in the gas were on average 0.33 eV too low (21%), and its energies to free an H atom 0.48 eV too high (18%). Some of the measured barriers count from H₂ dissolved in the oxide, which could move that first error by 0.1 eV (6%) either way. Those are all in Si, SiGe, SiC or SiO₂, and no other material's, passivant's or step's energy was checked. r²SCAN's anharmonic X–H stretches were on average 2.6% from 12 measured ones, some of them on free surfaces. That failed our check, as it did no better between like cases than predicting no change. Against 10 measured levels of dangling bonds at Si and SiC under SiO₂, HSE06 was 0.58 eV off on average (28% of the gap). That failed our check, as it did no better between like cases than predicting no change. On Si its +1/0 levels were on average 0.31 eV too low (28%), and its 0/−1 levels 0.13 eV too high (12%). On SiC those of a C adatom over a second-layer C, which may not be the measured centre, were 2.01 eV too high (62%). On the hollow site, which was tried afterwards, its +1/0 level was 0.43 eV too low (13%), and its 0/−1 level 0.92 eV too high (28%). Against 46 measured levels of main-group defects in bulk crystals, placed in the middle of such stacks' channels, HSE06 gave a value for 43, and was 0.13 eV off on average (7% of the gap). That missed our marks, but beat predicting no change between like cases. Against 24 measured levels of transition metals placed likewise, HSE06 was 0.18 eV off on average (13% of the gap). That passed our check. Against 9 measured levels in insulators, which are less surely assigned, HSE06 gave a value for 7, and was 0.54 eV off on average (8% of the insulator's calculated gap), mostly too low. That missed our marks, but beat predicting no change between like cases. Against 36 measured valence offsets at insulators, HSE06 was 0.73 eV off on average (36% of their size), mostly too low. That missed our marks, but beat predicting no change between like cases. HSE06's isotropic hyperfine couplings were a median of 22% from 9 measured ones. That missed our marks, but beat predicting no change between like cases. For Si₃N₄ on the polar faces of GaN, the HSE06 barrier for holes from amorphous Si₃N₄ into GaN, at its (0001) face, is 0.10 eV (23%) over the median of 4 laboratories' measurements, which span 1.6 eV. For Si₃N₄ on the polar faces of GaN, the HSE06 barrier for holes from GaN into amorphous Si₃N₄, at its (000-1) face, is 0.51 eV (11% of the latter layer's calculated gap) under the median of 2 laboratories' measurements. At the nitride's K centre (a dangling bond on Si with three N behind it), HSE06 had the neutral's spin on that Si, as measured, at 6 of 6 sites, and the measured negative U at 2 of 6 sites (with no value at 1). The mean of its two levels was 1.22 eV too low (27% of the gap). This is no independent check. "}, {"for": ["25%: a dangling bond on Si, backed by three N, with Al₀.₂₅Ga₀.₇₅N"], "about": "Plane-wave PAW DFT, with waves that fade out about a cutoff of 510 eV and end at 561, the one k-point (¼, ¼, ¼) and 0.01 eV of Gaussian smearing. The meta-GGA r²SCAN and the screened hybrid HSE06 each relaxed all the atoms, at a fixed lattice. The learned potential PET-MAD proposed the forms. Each defect is in its lowest held charge, and a group such as OH is whole unless a note says otherwise. A layer's band edges are calculated apart, in the same functional on a k-mesh, and lined up by the potential at its inner atoms. They are the bulk material's, and lack a thin layer's confinement, though a monolayer's are those of the lone sheet. A crystal's have r²SCAN's shift from spin–orbit coupling, which nothing else has, and a glass's lie in the tails of its bands. Against 10 measured activation energies of H₂'s reaction with dangling bonds and of the H's loss, with zero-point terms, HSE06 was 0.35 eV off on average (16% of their size). That missed our marks, but beat predicting no change between like cases. The others' mean misses were: HISS 0.36 eV (17%), r²SCAN 0.39 eV (18%). At the Si and Ge of a channel, its barriers counted from H₂ in the gas were on average 0.33 eV too low (21%), and its energies to free an H atom 0.48 eV too high (18%). Some of the measured barriers count from H₂ dissolved in the oxide, which could move that first error by 0.1 eV (6%) either way. Those are all in Si, SiGe, SiC or SiO₂, and no other material's, passivant's or step's energy was checked. r²SCAN's anharmonic X–H stretches were on average 2.6% from 12 measured ones, some of them on free surfaces. That failed our check, as it did no better between like cases than predicting no change. Against 10 measured levels of dangling bonds at Si and SiC under SiO₂, HSE06 was 0.58 eV off on average (28% of the gap). That failed our check, as it did no better between like cases than predicting no change. On Si its +1/0 levels were on average 0.31 eV too low (28%), and its 0/−1 levels 0.13 eV too high (12%). On SiC those of a C adatom over a second-layer C, which may not be the measured centre, were 2.01 eV too high (62%). On the hollow site, which was tried afterwards, its +1/0 level was 0.43 eV too low (13%), and its 0/−1 level 0.92 eV too high (28%). Against 46 measured levels of main-group defects in bulk crystals, placed in the middle of such stacks' channels, HSE06 gave a value for 43, and was 0.13 eV off on average (7% of the gap). That missed our marks, but beat predicting no change between like cases. Against 24 measured levels of transition metals placed likewise, HSE06 was 0.18 eV off on average (13% of the gap). That passed our check. Against 9 measured levels in insulators, which are less surely assigned, HSE06 gave a value for 7, and was 0.54 eV off on average (8% of the insulator's calculated gap), mostly too low. That missed our marks, but beat predicting no change between like cases. Against 36 measured valence offsets at insulators, HSE06 was 0.73 eV off on average (36% of their size), mostly too low. That missed our marks, but beat predicting no change between like cases. HSE06's isotropic hyperfine couplings were a median of 22% from 9 measured ones. That missed our marks, but beat predicting no change between like cases. For Si₃N₄ on the polar faces of Al₀.₂₅Ga₀.₇₅N, the HSE06 barrier for holes from Al₀.₂₅Ga₀.₇₅N into amorphous Si₃N₄, at its (0001) face, is 0.83 eV (19% of the latter layer's calculated gap) under one laboratory's measurement. For Si₃N₄ on the polar faces of Al₀.₂₅Ga₀.₇₅N, the HSE06 barrier for electrons from Al₀.₂₅Ga₀.₇₅N into amorphous Si₃N₄, at its (0001) face, is 0.70 eV (94%) over one laboratory's measurement. At the nitride's K centre (a dangling bond on Si with three N behind it), HSE06 had the neutral's spin on that Si, as measured, at 6 of 6 sites, and the measured negative U at 2 of 6 sites (with no value at 1). The mean of its two levels was 1.22 eV too low (27% of the gap). This is no independent check. "}], "members": [{"member": "0%: a dangling bond on Si, backed by three N, with GaN", "HSE06": -1.52, "HISS": -1.43, "r²SCAN": -1.35}, {"member": "25%: a dangling bond on Si, backed by three N, with Al₀.₂₅Ga₀.₇₅N", "HSE06": -1.52, "HISS": -1.43, "r²SCAN": -1.35}], "agreement": {"margin": 0.05, "all methods": {"on_each_member's_sign": {"agree": 2, "disagree": 0}, "on_each_pair's_order": {"agree": 0, "disagree": 0, "too_close_to_tell": 1}}, "HISS against HSE06": {"on_each_member's_sign": {"agree": 2, "disagree": 0}, "on_each_pair's_order": {"agree": 0, "disagree": 0, "too_close_to_tell": 1}, "mean_difference": 0.09, "mean_absolute_difference_as_percent_of_the_mean_size": 5.9, "mean_absolute_difference_in_changes_between_members_as_percent_of_their_mean_size": null}, "r²SCAN against HSE06": {"on_each_member's_sign": {"agree": 2, "disagree": 0}, "on_each_pair's_order": {"agree": 0, "disagree": 0, "too_close_to_tell": 1}, "mean_difference": 0.17, "mean_absolute_difference_as_percent_of_the_mean_size": 11.2, "mean_absolute_difference_in_changes_between_members_as_percent_of_their_mean_size": null}}}]}